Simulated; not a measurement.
{"material": "amorphous SiO₂/largely crystalline HfO₂ with an oxide layer of 75% Pb and 25% Ta", "family": "dipole layers between amorphous silica and largely crystalline hafnia", "design": {"dopant": "Pb", "codopant": "Ta", "share": 25}, "added_cations_1e14_per_cm2": {"Pb": 5.44, "Ta": 1.81}, "method": "Learned potentials made this structure. NEP89 quenched the two films, and PET-MAD relaxed them, and then, with every mass set to 25 u, melted the middle of the stack at 5000 K, held it at 3200 K for 4.5 ps, cooled it to 1400 K in 9 ps and then to 100 K, and relaxed it. r²SCAN at 500 eV (PAW, Γ point, dipole correction) then relaxed it for up to 12 steps, towards 0.12 eV/Å. Atoms tagged 0 stayed where the potentials put them, and those tagged 2 moved as one body. The undoped stacks' and crystalline oxides' values were calculated beforehand in the DFT code, with the same PAW files. A threshold shift is the vacuum step of a blank, which is the same stack with a layer of HfO₂, less this stack's.", "check_against_measurements": "This method missed its check: for six elements, differences between mean shifts were 0.32 V off, where 0.25 was allowed and predicting no change gives 0.44. That supports a large change's direction, and not its size. The other quantities are unchecked. No measured shift was compared for Pb.", "limits": "There is no silicon channel, gate metal or fixed charge, and the layer was put at the interface by hand. The potentials have no explicit long-range electrostatics. PET-MAD's energies favour large dipoles more than r²SCAN's do, so it probably exaggerates differences between layers. The slab's free faces can set its gap. The melt's height is fixed by an assumed volume for each oxide, which the added thickness mostly repeats.", "note": "This is one small glass. Its step scatters from glass to glass by 0.6 to 1.2 V, depending on the layer, so only the mean of many is a prediction. A state's shares are as the DFT code divides it among the atoms, and another division would give other shares.", "zero_of_the_shifts": "The blank only adds HfO₂ to HfO₂, which should shift nothing, yet its vacuum step lies 0.26 ± 0.05 V from that of the stack with no layer, for an unknown cause. So the zero of these shifts is unsure by about that much, and those from the blank were mostly more negative than the measured ones.", "threshold_shift_of_all_cells_V": {"mean": -0.718, "standard_error": 0.073, "cells": 128, "mean_from_the_stack_with_no_layer": -0.453}, "r2SCAN": {"vacuum_step_hafnia_less_silica_eV": -0.797, "slab_gap_eV": 3.356, "highest_filled_state_shares": {"Si": 0.02, "O": 0.71, "Hf": 0.02, "Pb": 0.24, "Ta": 0.01}, "lowest_empty_state_shares": {"Si": 0.02, "O": 0.4, "Hf": 0.02, "Pb": 0.48, "Ta": 0.09}, "threshold_shift_V": -0.683, "largest_force_left_eV_per_angstrom": 0.079, "dopants": {"Pb": {"effective_coordination_number": 3.02, "oxygen_bond_angstrom": 2.306, "share_of_its_oxygens_on_Si": 0.6, "share_of_its_oxygens_on_Hf": 0.33}, "Ta": {"effective_coordination_number": 4.87, "oxygen_bond_angstrom": 1.932, "share_of_its_oxygens_on_Si": 0.18, "share_of_its_oxygens_on_Hf": 0.73}}, "Si_O_Si_bridges": 42, "oxygens_on_one_Si": 11, "O_O_bonds": 0}, "structure_from_the_learned_potentials": {"cell_angstrom": [10.5, 10.5, 30.0], "elements": "Si O Si O O O O O O Si O O Si O O O Si O O O Si O O O Si O O O O O Si O Si Si Si Si Si Si O O O O O Si Si O O O Si O O Si O Si Si O O Si O Si O O O O Si O O O O O Si O O Hf O O O O O O O O Hf Hf O Hf O O Hf O O O O O O O O O Hf Hf Hf Hf Hf Hf Hf O Hf O O O O O Hf Hf Hf Hf O O O Hf O O O Hf O O O Hf O O O O O Hf Hf O O O O Hf O Hf O O Pb O O O Pb O O O O O Pb Ta O Ta Pb O Pb Pb O", "tags": "0010100110000100011111110000010100001110001101101101011001100100011011102112212211121121212121122212121112211112112122112222112222121221121212211111111111111111111", "positions_angstrom": [[4.132, 8.754, 6.09], [2.688, 8.373, 5.388], [9.681, 0.587, 13.667], [7.721, 10.191, 6.451], [7.177, 2.514, 10.659], [3.812, 10.216, 6.697], [1.936, 1.716, 6.208], [2.142, 3.077, 10.36], [3.861, 10.04, 11.467], [5.612, 3.394, 6.801], [0.353, 2.418, 8.298], [10.269, 0.332, 6.804], [8.254, 7.881, 8.625], [9.691, 2.973, 10.401], [8.756, 3.938, 8.06], [3.432, 5.638, 8.508], [9.342, 2.672, 8.891], [0.973, 0.631, 9.941], [2.268, 8.138, 12.179], [5.821, 3.7, 13.748], [3.727, 8.417, 11.478], [5.032, 3.919, 11.102], [8.455, 1.541, 13.049], [1.348, 6.575, 10.286], [0.407, 1.832, 6.759], [3.043, 1.366, 8.477], [9.001, 9.326, 8.608], [4.945, 4.82, 6.378], [0.233, 7.231, 5.709], [0.184, 8.947, 10.788], [9.237, 6.753, 6.148], [3.586, 7.826, 9.954], [8.638, 3.799, 6.433], [2.546, 6.866, 9.133], [3.883, 5.871, 6.953], [1.753, 7.31, 6.235], [0.88, 7.675, 11.463], [4.626, 3.534, 12.719], [4.924, 1.495, 10.081], [9.83, 2.774, 5.932], [2.514, 5.866, 6.058], [5.71, 3.415, 8.406], [8.831, 0.334, 10.831], [10.42, 0.016, 11.011], [7.04, 8.724, 6.232], [3.246, 5.094, 16.004], [8.452, 5.426, 17.069], [8.46, 1.379, 8.413], [5.711, 2.907, 9.99], [10.216, 1.039, 15.067], [4.424, 7.41, 6.978], [9.154, 7.871, 13.566], [5.634, 8.903, 5.427], [2.404, 4.944, 14.567], [7.733, 1.264, 11.607], [9.16, 6.843, 7.771], [8.917, 5.226, 5.72], [1.816, 1.877, 9.422], [7.959, 7.399, 10.096], [3.354, 1.25, 6.909], [6.888, 8.104, 7.753], [10.255, 7.177, 12.54], [7.098, 3.296, 6.136], [4.581, 2.198, 6.397], [8.854, 0.055, 7.563], [0.338, 0.613, 12.468], [4.222, 1.916, 12.586], [1.863, 7.658, 7.855], [7.633, 7.439, 13.268], [1.249, 3.823, 14.611], [4.82, 0.816, 11.554], [8.114, 7.74, 5.485], [9.2, 1.455, 24.558], [6.668, 1.389, 18.772], [8.437, 4.953, 20.796], [6.391, 1.453, 24.608], [9.201, 4.957, 24.556], [8.024, 8.473, 20.961], [1.461, 3.204, 22.797], [3.956, 8.454, 24.559], [10.46, 8.003, 17.578], [10.36, 1.184, 19.801], [1.628, 8.089, 18.88], [10.495, 10.202, 24.185], [8.303, 3.173, 18.755], [4.565, 3.369, 20.52], [3.951, 1.46, 24.554], [6.559, 1.621, 16.889], [7.828, 1.455, 23.085], [5.231, 1.42, 20.563], [3.992, 6.703, 22.599], [3.213, 3.101, 19.105], [9.207, 8.456, 24.559], [4.895, 7.408, 15.47], [5.665, 5.159, 17.194], [3.948, 4.958, 24.56], [6.39, 4.953, 24.61], [3.986, 3.211, 22.599], [7.084, 4.856, 18.664], [5.245, 6.704, 24.185], [6.661, 8.62, 19.1], [2.58, 4.955, 23.083], [9.3, 3.046, 20.461], [9.373, 6.858, 20.497], [4.262, 6.742, 20.418], [6.711, 3.204, 22.796], [10.498, 6.704, 24.181], [9.511, 7.384, 15.084], [7.987, 10.228, 18.961], [8.078, 1.464, 20.997], [0.02, 8.654, 20.205], [9.237, 3.203, 22.602], [1.772, 4.62, 19.163], [1.707, 1.61, 19.233], [7.828, 4.955, 23.085], [4.075, 10.214, 20.375], [9.24, 10.203, 22.601], [1.141, 4.955, 24.606], [5.192, 7.324, 18.499], [9.239, 10.188, 20.498], [1.141, 1.453, 24.612], [6.397, 8.456, 24.611], [6.714, 10.203, 22.793], [5.24, 3.205, 24.183], [5.342, 8.521, 20.716], [2.77, 8.308, 20.714], [6.716, 6.706, 22.798], [5.248, 10.203, 24.183], [1.464, 10.205, 22.797], [3.991, 10.201, 22.602], [8.019, 6.895, 18.997], [9.241, 6.706, 22.599], [1.096, 3.114, 17.85], [2.583, 8.456, 23.085], [2.577, 1.455, 23.086], [2.665, 1.305, 20.984], [3.001, 4.965, 20.952], [1.467, 6.706, 22.791], [5.626, 5.241, 20.341], [10.491, 3.203, 24.185], [2.389, 10.209, 18.898], [7.833, 8.455, 23.086], [1.148, 8.453, 24.608], [2.979, 6.291, 18.792], [6.69, 6.311, 11.507], [1.868, 6.418, 14.275], [2.688, 7.904, 17.051], [4.993, 7.828, 12.269], [1.551, 8.338, 15.185], [9.197, 9.501, 13.595], [3.334, 4.413, 13.238], [5.386, 10.202, 18.751], [0.503, 6.227, 19.505], [6.363, 0.404, 11.948], [6.031, 8.846, 14.206], [4.251, 6.545, 16.919], [0.702, 3.526, 20.387], [8.849, 7.242, 16.916], [5.153, 3.08, 15.951], [5.864, 3.244, 18.974], [10.117, 3.13, 16.041], [0.692, 3.923, 11.814], [7.382, 8.343, 16.986]]}, "structure_after_r2SCAN": {"cell_angstrom": [10.5, 10.5, 30.0], "elements": "Si O Si O O O O O O Si O O Si O O O Si O O O Si O O O Si O O O O O Si O Si Si Si Si Si Si O O O O O Si Si O O O Si O O Si O Si Si O O Si O Si O O O O Si O O O O O Si O O Hf O O O O O O O O Hf Hf O Hf O O Hf O O O O O O O O O Hf Hf Hf Hf Hf Hf Hf O Hf O O O O O Hf Hf Hf Hf O O O Hf O O O Hf O O O Hf O O O O O Hf Hf O O O O Hf O Hf O O Pb O O O Pb O O O O O Pb Ta O Ta Pb O Pb Pb O", "tags": "0010100110000100011111110000010100001110001101101101011001100100011011102112212211121121212121122212121112211112112122112222112222121221121212211111111111111111111", "positions_angstrom": [[4.132, 8.754, 6.09], [2.688, 8.373, 5.388], [9.693, 0.238, 13.552], [7.721, 10.191, 6.451], [7.191, 2.362, 10.663], [3.812, 10.216, 6.697], [1.936, 1.716, 6.208], [2.122, 2.95, 10.432], [3.793, 9.967, 11.416], [5.612, 3.394, 6.801], [0.353, 2.418, 8.298], [10.269, 0.332, 6.804], [8.254, 7.881, 8.625], [9.675, 2.923, 10.404], [8.756, 3.938, 8.06], [3.432, 5.638, 8.508], [9.342, 2.672, 8.891], [0.935, 0.533, 9.824], [2.197, 8.011, 12.133], [5.912, 3.454, 13.633], [3.672, 8.356, 11.484], [5.066, 3.785, 11.018], [8.478, 1.264, 13.027], [1.364, 6.449, 10.196], [0.407, 1.832, 6.759], [3.043, 1.366, 8.477], [9.001, 9.326, 8.608], [4.945, 4.82, 6.378], [0.233, 7.231, 5.709], [0.202, 8.806, 10.619], [9.237, 6.753, 6.148], [3.578, 7.808, 9.946], [8.638, 3.799, 6.433], [2.546, 6.866, 9.133], [3.883, 5.871, 6.953], [1.753, 7.31, 6.235], [0.858, 7.538, 11.325], [4.708, 3.36, 12.606], [4.99, 1.346, 9.984], [9.83, 2.774, 5.932], [2.514, 5.866, 6.058], [5.71, 3.415, 8.406], [8.833, 0.205, 10.75], [10.415, -0.136, 10.891], [7.04, 8.724, 6.232], [3.29, 4.561, 15.794], [8.607, 4.827, 16.534], [8.46, 1.379, 8.413], [5.756, 2.774, 9.939], [10.258, 0.517, 14.986], [4.424, 7.41, 6.978], [9.113, 7.564, 13.29], [5.634, 8.903, 5.427], [2.438, 4.557, 14.369], [7.736, 1.083, 11.575], [9.16, 6.843, 7.771], [8.917, 5.226, 5.72], [1.794, 1.814, 9.431], [7.954, 7.396, 10.091], [3.354, 1.25, 6.909], [6.888, 8.104, 7.753], [10.196, 6.908, 12.247], [7.098, 3.296, 6.136], [4.581, 2.198, 6.397], [8.854, 0.055, 7.563], [0.35, 0.354, 12.373], [4.263, 1.767, 12.488], [1.863, 7.658, 7.855], [7.579, 7.158, 13.072], [1.318, 3.398, 14.272], [4.845, 0.668, 11.46], [8.114, 7.74, 5.485], [9.58, 0.775, 24.076], [6.969, 0.674, 18.281], [8.79, 4.286, 20.339], [6.771, 0.772, 24.126], [9.581, 4.277, 24.073], [8.375, 7.808, 20.484], [1.841, 2.523, 22.314], [4.336, 7.773, 24.077], [10.792, 7.312, 17.101], [10.694, 0.514, 19.289], [1.968, 7.43, 18.482], [10.875, 9.522, 23.702], [8.698, 2.594, 18.241], [4.896, 2.659, 20.049], [4.331, 0.78, 24.072], [6.784, 1.002, 16.423], [8.208, 0.774, 22.603], [5.589, 0.71, 20.07], [4.372, 6.022, 22.117], [3.587, 2.44, 18.579], [9.587, 7.775, 24.076], [5.192, 6.741, 15.11], [5.831, 4.41, 16.797], [4.328, 4.277, 24.077], [6.77, 4.273, 24.127], [4.366, 2.53, 22.117], [7.363, 4.201, 18.192], [5.625, 6.024, 23.703], [6.995, 7.954, 18.689], [2.96, 4.275, 22.601], [9.656, 2.386, 19.964], [9.723, 6.178, 20.031], [4.618, 6.054, 19.989], [7.091, 2.524, 22.313], [10.878, 6.024, 23.698], [9.596, 6.948, 14.705], [8.318, 9.562, 18.491], [8.44, 0.803, 20.505], [0.352, 7.982, 19.734], [9.617, 2.522, 22.119], [2.136, 3.954, 18.654], [2.043, 0.971, 18.755], [8.208, 4.274, 22.602], [4.401, 9.541, 19.904], [9.62, 9.522, 22.119], [1.521, 4.274, 24.124], [5.579, 6.587, 18.101], [9.582, 9.535, 20.018], [1.521, 0.773, 24.13], [6.777, 7.775, 24.128], [7.094, 9.523, 22.311], [5.62, 2.524, 23.7], [5.673, 7.856, 20.274], [3.112, 7.638, 20.287], [7.096, 6.025, 22.316], [5.628, 9.522, 23.701], [1.844, 9.524, 22.314], [4.371, 9.52, 22.12], [8.371, 6.239, 18.536], [9.621, 6.025, 22.116], [1.43, 2.452, 17.368], [2.963, 7.775, 22.603], [2.957, 0.774, 22.603], [3.051, 0.689, 20.496], [3.35, 4.267, 20.464], [1.847, 6.026, 22.309], [5.962, 4.549, 19.907], [10.871, 2.522, 23.703], [2.714, 9.548, 18.482], [8.212, 7.774, 22.604], [1.527, 7.772, 24.126], [3.304, 5.68, 18.387], [6.488, 6.281, 11.287], [1.821, 6.012, 14.158], [3.058, 7.376, 16.693], [4.922, 7.768, 12.277], [1.643, 7.96, 15.03], [9.165, 9.18, 13.372], [3.429, 4.254, 13.064], [5.701, 9.493, 18.263], [0.835, 5.533, 19.034], [6.367, 0.205, 11.868], [6.139, 8.528, 14.274], [4.512, 5.915, 16.558], [1.081, 2.822, 19.877], [9.084, 6.624, 16.514], [5.232, 2.43, 15.619], [6.269, 2.551, 18.578], [10.23, 2.623, 15.806], [0.671, 3.919, 11.837], [7.621, 7.743, 16.579]]}, "run_times": ["melt and quench of 2 cells with the learned potential PET-MAD, 64 runs (163 atoms): 2,686 to 6,185 s each on 4 vCPUs (AMD EPYC).", "r²SCAN relaxation, 128 runs (163 atoms): 104 to 767 s each on 16 vCPUs (AMD EPYC, Intel Xeon).", "HSE06 single point, 4 runs (163 atoms): 394 to 766 s each on 16 vCPUs (AMD EPYC, Intel Xeon)."]}